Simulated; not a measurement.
{"formula": "Rb2U3O8(TeO3)2", "space_group": "P-1", "property": "Seebeck coefficient against doping and temperature", "of": {"carriers": "holes"}, "method": {"name": "Boltzmann equation at a constant relaxation time, on HSE06's bands with spin–orbit coupling, as our own script fitted them to its levels and r²SCAN's", "program": "The DFT code and BoltzTraP2 26.3.1", "known_error": "In our only tests with gaps over 1 eV in r²SCAN, on three oxides and TiCoSb, whose gaps reach 2.2 eV, it fell short of all 14 measured coefficients, typically by a third."}, "notes": ["BoltzTraP2 interpolated the bands from 82 k-points that symmetry leaves distinct, and misses further points near the edges by about 2 meV.", "Each mass is that of one parabolic band with as many holes and the same conductivity or Seebeck coefficient.", "The values without an axis are for grains of all orientations side by side. In so low a symmetry the axes are the conductivity's principal ones, which are found anew at each doping and temperature.", "While one sign of carrier conducts, the coefficient depends on how the relaxation time changes with energy, and not on its length. The second set of values has scattering in proportion to the density of states, which in doped crystals missed measurements by more, nearly always falling short, and sometimes had the wrong sign.", "The highest power factor is sought among the dopings of 10¹⁷ to 10²¹ per cm³ that give the coefficient the carriers' own sign, and leave the Fermi level within 0.5 eV of the gap.", "Doping only moves the Fermi level in the static crystal's bands, which is crude at 10²¹ per cm³. Phonon drag and polarons are left out, and whether the crystal can be so doped or so heated isn't calculated.", "The remaining notes are on the crystal's structure and ground state.", "Where empty 5f levels set the gap, that in r²SCAN can be far narrower than a hybrid functional's, and we haven't tested it against measurement.", "With spin–orbit coupling a gap in r²SCAN is usually too narrow, so it needn't be nearer the real one than the gap without."], "values": {"net_doping_per_cm3": [1e+18, 1e+19, 1e+20, 1e+21], "seebeck_coefficient_microvolt_per_K": {"300 K": [630, 432, 240, 75], "600 K": [698, 500, 302, 104], "900 K": [724, 526, 327, 124]}, "seebeck_coefficient_with_scattering_by_density_of_states_microvolt_per_K": {"300 K": [564, 366, 176, 38], "600 K": [653, 454, 258, 75], "900 K": [693, 494, 296, 99]}, "seebeck_coefficient_by_axis_microvolt_per_K": {"best conducting": {"300 K": [647, 449, 258, 94], "600 K": [714, 516, 318, 116], "900 K": [734, 535, 336, 129]}, "second": {"300 K": [610, 412, 217, 40], "600 K": [673, 475, 277, 80], "900 K": [709, 510, 312, 113]}, "third": {"300 K": [606, 407, 212, 18], "600 K": [661, 462, 263, 57], "900 K": [696, 497, 299, 101]}}, "conductivity_over_relaxation_time_1e18_per_ohm_m_s": {"300 K": [0.0083, 0.083, 0.8, 5.7], "600 K": [0.0056, 0.056, 0.54, 4.2], "900 K": [0.004, 0.04, 0.39, 3.2]}, "conductivity_over_relaxation_time_by_axis_1e18_per_ohm_m_s": {"best conducting": {"300 K": [0.014, 0.14, 1.4, 12], "600 K": [0.011, 0.11, 1.1, 9.1], "900 K": [0.0084, 0.084, 0.82, 6.9]}, "second": {"300 K": [0.0065, 0.064, 0.6, 3.3], "600 K": [0.0036, 0.036, 0.34, 2.2], "900 K": [0.0023, 0.023, 0.22, 1.6]}, "third": {"300 K": [0.0044, 0.044, 0.41, 1.9], "600 K": [0.0023, 0.023, 0.21, 1.2], "900 K": [0.0014, 0.014, 0.13, 0.9]}}, "fermi_level_below_the_valence_band_top_eV": {"300 K": [-0.13, -0.07, 0.0, 0.09], "600 K": [-0.32, -0.2, -0.08, 0.07], "900 K": [-0.53, -0.35, -0.17, 0.04]}, "conductivity_mass_in_electron_masses": {"300 K": [3.4, 3.4, 3.5, 4.9], "600 K": [5.0, 5.0, 5.2, 6.7], "900 K": [7.0, 7.0, 7.2, 8.9]}, "seebeck_mass_in_electron_masses": {"300 K": [2.9, 2.9, 2.9, 2.6], "600 K": [2.4, 2.4, 2.4, 1.9], "900 K": [2.0, 2.0, 2.0, 1.6]}, "highest_power_factor_over_relaxation_time_1e10_W_per_m_K2_s": {"300 K": 5.4, "600 K": 6.8, "900 K": 6.2}, "doping_at_that_power_factor_per_cm3": {"300 K": 3e+20, "600 K": 4e+20, "900 K": 4e+20}, "seebeck_coefficient_at_that_power_factor_microvolt_per_K": {"300 K": 163, "600 K": 191, "900 K": 196}, "gap_of_these_bands_eV": 3.54}, "structure": {"cell": {"a": 7.016, "b": 7.211, "c": 8.219, "alpha": 106.64, "beta": 101.5, "gamma": 98.88}, "sites": [["Rb", "2i", 0.2971, 0.6139, 0.1681], ["U", "1a", 0, 0, 0], ["U", "2i", 0.3971, 0.8287, 0.765], ["Te", "2i", 0.1594, 0.3197, 0.4814], ["O", "2i", 0.0354, 0.7928, 0.7356], ["O", "2i", 0.0374, 0.2162, 0.9277], ["O", "2i", 0.1948, 0.5859, 0.4888], ["O", "2i", 0.3193, 0.9903, 0.0261], ["O", "2i", 0.3613, 0.2605, 0.3714], ["O", "2i", 0.3821, 0.0316, 0.6783], ["O", "2i", 0.395, 0.6108, 0.8372]], "relaxed_in": "r²SCAN", "starting_structure": "a measured one from the Crystallography Open Database"}, "ground_state": {"method": "r²SCAN", "program": "dft", "energy_above_hull_meV_per_atom": 0, "magnetic_order": "none"}, "notes_on_the_results": {"notes": ["The bands are r²SCAN's, corrected by a fit to HSE06's own levels at 49 k-points. Near the edges the fit misses a point that is left out of it by about 8 meV, on average.", "The bands have a gap of 3.54 eV, against a gap of 1.89 eV in r²SCAN with spin–orbit coupling. HSE06 places f bands only roughly, so these results would be unreliable if the narrow f bands of U lay near a band edge, which this calculation doesn't tell.", "Within 0.3 eV of their top, the valence bands have maxima at Γ (one valley)."]}, "run_times": {"this_property": ["r²SCAN+SOC single point with band energies, 4 runs (21 atoms, 36 k-points): from 50 s to 79 s (both of those: bands at 40 k-points) on 16 vCPUs (Intel Xeon), summing to 4.3 min.", "Gaussian-process model of a hybrid's correction to the bands, 4 runs: 2 s each on 4 vCPUs (Intel Xeon), summing to 8 s.", "HSE06+SOC single point with band energies, 4 runs (21 atoms, 12 k-points, light settings): from 20 min (bands at 9 k-points) to 32 min (bands at 12 k-points) on 32 vCPUs (Intel Xeon), summing to 95 min.", "BoltzTraP2, band interpolation and Boltzmann transport (21 atoms, 18 bands, 82 irreducible k-points): 4 s on 4 vCPUs (Intel Xeon).", "BoltzTraP2, band interpolation and search for valleys (21 atoms, 18 bands, 82 irreducible k-points): 2 s on 4 vCPUs (Intel Xeon).", "Together these used 52 vCPU-hours."]}}